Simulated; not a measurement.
{"formula": "KEuBr3", "space_group": "R-3", "property": "relaxed structure and formation energy", "method": {"name": "r²SCAN+rVV10", "program": "dft"}, "notes": ["A learned potential took the relaxation's first steps, and DFT finished it. No distortion of lower symmetry was looked for, except any that an order of spins or orbitals brings, so the crystal may be unstable against one.", "The hull is built from a list of measured and predicted phases of these elements, in the same method. Most of those were relaxed by a learned potential and then loosely by DFT, which in a few left the potential's cell as it was.", "The formation energy is relative to bcc K, distorted bcc Eu (antiferromagnetic in r²SCAN+rVV10) and solid Br₂.", "r²SCAN can make the volume of a compound of divalent Eu 5% too small.", "r²SCAN+rVV10 can choose the wrong magnetic order, or give one to a crystal that really has none."], "caution": "Some of these results are doubtful; see the notes after them.", "structure": {"cell": {"a": 7.841, "c": 21.135}, "sites": [["K", "6c", 0, 0, 0.1408], ["Eu", "6c", 0, 0, 0.3435], ["Br", "18f", 0.0195, 0.3853, 0.9185]], "relaxed_in": "r²SCAN+rVV10", "before_relaxation": {"source": "a calculated one from the Open Quantum Materials Database", "space_group": "R-3", "cell": {"a": 7.85, "c": 21.811}, "sites": [["K", "6c", 0, 0, 0.1428], ["Eu", "6c", 0, 0, 0.3426], ["Br", "18f", 0.0187, 0.3844, 0.9222]]}}, "values": {"formation_energy_eV_per_atom": -2.155, "energy_above_hull_meV_per_atom": 53, "cohesive_energy_eV_per_atom": 3.71, "band_gap_eV": 1.25, "gap_is_direct": true, "least_direct_gap_eV": 1.25, "density_g_per_cm3": 3.81, "volume_Å3_per_atom": 37.51, "magnetic_order": "ferromagnetic", "kind_of_order_is_decided_in_this_method": false, "net_moment_μB_per_formula_unit": 7.0, "dimensions_of_bonding": 3, "is_polar": false, "nearest_neighbours_Å": {"Eu–Br": 2.99, "K–Br": 3.2}, "neighbours": {"K": "6 Br (3 at 3.20 and 3 at 3.32 Å) [KBr₆ octahedron, angles 75 to 106°]", "Eu": "6 Br (3 at 2.99 and 3 at 3.04 Å) [EuBr₆ octahedron, angles 82 to 97°]", "Br": "2 Eu at 2.99 and 3.04 Å and 2 K at 3.20 and 3.32 Å"}, "lowest_mixture_of_other_formulas": [{"formula": "KEu2Br5", "space_group": "P2_1/c", "share_of_atoms": 0.8, "formation_energy_eV_per_atom": -2.265, "structure_is_by_analogy": true}, {"formula": "KBr", "space_group": "Fm-3m", "share_of_atoms": 0.2, "formation_energy_eV_per_atom": -1.979, "structure_is_from": "the Materials Project"}], "energy_above_that_mixture_meV_per_atom": 53}, "notes_on_the_results": {"notes": ["Through its 6 Br, Eu shares edges with 3 Eu. That count leaves out K.", "Another structure of this formula, one built by analogy with a form of KCaBr₃, in space group Cmcm, lies 28 meV per atom below the crystal. That structure has a formation energy of −2.183 eV per atom and 33.8 Å³ per atom, and is listed with 10 atoms in its primitive cell. On its own mesh of k-points, that structure's gap is 1.1 eV in r²SCAN+rVV10 (a full calculation may find another magnetic order, and a gap that differs by about 1 eV).", "The magnetic order is undecided, since the lowest states are too close to rank with confidence.", "The gap depends on the order: in r²SCAN+rVV10 and on the same k-points, another state, with opposed spins and no net moment, has a gap that is 0.08 eV wider.", "The band gap is direct, at Γ. Both edges of the gap belong to the majority spin. r²SCAN puts europium's filled 4f states too high, so the real gap may be much wider than r²SCAN's."], "on_the_method": {"known_error": "On compounds with a large volume per atom in our tests, it missed measured formation enthalpies by 0.06 eV per atom and volumes by 1.7% on average. Its competing phases and elements may have used any of our builds. Put on one zero, their energies agreed within 0.13 meV per atom in nine of ten, but about one magnetic run in fifty ended in another state."}}, "run_times": {"relaxation_and_ground_state": ["The learned potential PET-OMat, first guess at the structure, which DFT may not use (10 atoms): 12 s on 4 vCPUs (AMD EPYC).", "r²SCAN+rVV10 single point, 5 runs (10 atoms, spin-polarised): from 11 s (3×3×3 k-mesh, light settings) to 16 s (3×3×3 k-mesh) on 4 vCPUs (Intel Xeon), summing to 66 s.", "r²SCAN+rVV10 single point, 7 runs (16 k-points, spin-polarised, light settings): from 4 s (20 atoms) to 37 s (40 atoms) on 16 vCPUs, summing to 1.8 min.", "r²SCAN+rVV10 relaxation, 5 runs (spin-polarised): from 18 s (10 atoms, 100 k-points, 2 steps) to 65 s (40 atoms, 64 k-points, 2 steps) on 16 vCPUs, summing to 2.5 min.", "r²SCAN+rVV10 single point with band energies, 2 runs (10 atoms, 256 k-points, spin-polarised): 19 s (bands at 4 k-points) and 26 s (bands at 52 k-points) on 16 vCPUs (Intel Xeon).", "Together these used 86 vCPU-minutes."]}}